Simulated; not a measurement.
{"formula": "SrV2F6", "space_group": "P-31m", "property": "band gap", "method": {"name": "HSE06, without phonons or spin–orbit coupling", "program": "dft", "known_error": "In our tests on 44 magnetic insulators of 3d metals, HSE06 missed the measured gap, mostly an edge of absorption, by 0.7 eV on average, and was usually too wide."}, "notes": ["Excitations within a partly filled d shell can absorb light far below this gap.", "The remaining notes are on the crystal's structure and ground state.", "r²SCAN+U can choose the wrong magnetic order, or give one to a crystal that really has none."], "values": {"band_gap_eV": 3.62, "gap_type": "indirect, but nearly direct", "valence_top_at": "A", "conduction_bottom_at": "Γ", "least_direct_gap_eV": 3.65, "least_direct_gap_at": "Γ", "sizes_of_the_largest_moments_within_atomic_spheres_μB": {"V": 2.28}}, "structure": {"cell": {"a": 5.397, "c": 5.287}, "sites": [["Sr", "1a", 0, 0, 0], ["V", "2d", "1/3", "2/3", 0.5], ["F", "6k", 0.3543, 0, 0.2833]], "relaxed_in": "r²SCAN+U (U = 1 eV on V)", "starting_structure": "a calculated one from the Alexandria database"}, "ground_state": {"method": "r²SCAN+U", "program": "dft", "energy_above_hull_meV_per_atom": 28, "band_gap_eV": 2.64, "magnetic_order": "antiferromagnetic"}, "run_times": {"this_property": ["HSE06 single point (9 atoms, 4×4×4 k-mesh, spin-polarised): 15 s on 16 vCPUs (AMD EPYC)."]}}